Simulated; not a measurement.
{"formula": "ZrW2Fe9", "space_group": "R-3m", "property": "Bader charges", "method": {"name": "r²SCAN, with Bader's analysis of the density", "program": "our DFT code", "known_error": "In our tests on over 100 crystals, our DFT code's and VASP's mean charges of an element differed by 0.01 e in the median, and by about 0.3 e at most, in perchlorates, where our DFT code's match a calculation with all the electrons."}, "notes": ["Sites are numbered by element in the order of the structure's list, and are given only where an element's atoms differ by 0.05 e or more.", "A Bader charge is not an oxidation state: in a salt it's usually smaller, and in an alloy it also counts how the atoms share the space.", "Our own script averages the atoms' charges, and gives any maximum of the density on a bond between two like atoms of a non-metal or metalloid to those atoms.", "Electrons between the atoms, as in an electride, count as an atom's unless the density has a maximum there.", "The values leave out spin–orbit coupling.", "The remaining notes are on the crystal's structure and ground state.", "r²SCAN puts the magnetic metals Cr, Fe and Co too low in energy beside many of their compounds, so one that has been made can seem unstable, most of all where that element is among its competing phases.", "r²SCAN can give a metal moments that are too large, or that the real one lacks, and can choose the wrong order."], "structure": {"cell": {"a": 4.823, "c": 23.607}, "sites": [["Zr", "3a", 0, 0, 0], ["W", "6c", 0, 0, 0.148], ["Fe", "3b", 0, 0, 0.5], ["Fe", "6c", 0, 0, 0.3331], ["Fe", "18h", 0.1654, 0.8346, 0.2479]], "relaxed_in": "r²SCAN", "starting_structure": "a calculated one from the Alexandria database"}, "values": {"mean_charges_e": {"Zr": 1.65, "W": 0.19, "Fe": -0.23}, "charges_of_unlike_sites_e": {"Fe1": -0.14, "Fe2": -0.38, "Fe3": -0.19}, "mean_basin_volumes_Å3": {"Zr": 13.8, "W": 17.1, "Fe": 12.3}}, "ground_state": {"method": "r²SCAN", "program": "our DFT code", "energy_above_hull_meV_per_atom": 131, "magnetic_order": "ferromagnetic"}, "run_times": {"this_property": ["Our DFT code, r²SCAN single point with Bader charges (12 atoms, 784 k-points, spin-polarised): 55 s on 16 vCPUs (AMD EPYC)."]}}